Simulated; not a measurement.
{"formula": "Ca3PdAg3", "space_group": "C2/m", "property": "orbital make-up of the electronic states", "method": {"name": "r²SCAN, with Löwdin's projections of the states", "program": "our DFT code", "known_error": "In our tests on 61 crystals, our DFT code and VASP agreed within 0.05 eV on a centre and 1 point on a share nine times in ten, but another choice of orbitals often changes a share by 10 to 60% of itself, and typically moves a centre by 0.1 eV, or by 0.3 for an early metal's d and 0.7 for a metal's p."}, "notes": ["Our DFT code projects the states on free atoms' orbitals, made orthogonal by Löwdin's method, and our own script averages over energy, so counts and shares are approximate.", "A shell's centre is the mean energy of the middle 80% of its filled states, over all its element's atoms, and its marks are the means around their 10% and 90% points. Its count includes its share of the bonds, so a formally empty shell has one too.", "Energies are from the Fermi level, and states are counted down to −12 eV. A shell may have gaps between its marks, so its centre is a mean and needn't be a level. Weight in a distant band can pull a mark far out, and the centre too.", "Densities of states are of both spins, and are converged to about 5%, except beside narrow peaks and in dips. Those at the Fermi level are averaged over about 0.1 eV, so beside a steep edge they take in its tail.", "The empty d shell of Ca is projected on for the shares, and not for the counts.", "The d shell of Ca is wide enough to take in part of the neighbours' states, so its weight at the Fermi level can be too high."], "caution": "Some of these results are doubtful; see the notes after them.", "values": {"filled_shells": {"Pd 4d": {"electrons_per_atom": 9.7, "centre_eV": -2.58, "lower_mark_eV": -4.2, "upper_mark_eV": -2.0}, "Ag 4d": {"electrons_per_atom": 9.9, "centre_eV": -5.04, "lower_mark_eV": -5.6, "upper_mark_eV": -4.2}}, "states_at_the_fermi_level_per_eV_per_atom": 0.39, "mean_states_per_eV_per_atom_in_ranges_from_the_fermi_level": {"−1.5 to 0 eV": 0.35, "−0.3 to 0 eV": 0.36, "0 to 0.3 eV": 0.47, "0 to 1.5 eV": 0.58}, "shares_at_the_fermi_level_percent": {"Ca 3d": 40, "Pd 4d": 4, "Ag 4d": 3, "the rest": 53}, "states_at_the_fermi_level_per_eV_per_atom_of_its_element": {"Ca 3d": 0.37, "Pd 4d": 0.12, "Ag 4d": 0.025}}, "structure": {"cell": {"a": 10.837, "b": 4.153, "c": 15.806, "beta": 105.96}, "sites": [["Ca", "4i", 0.0238, 0, 0.3865], ["Ca", "4i", 0.1101, 0, 0.9223], ["Ca", "4i", 0.2398, 0, 0.2406], ["Pd", "4i", 0.2762, 0, 0.6267], ["Ag", "4i", 0.3571, 0, 0.4682], ["Ag", "4i", 0.3946, 0, 0.9231], ["Ag", "4i", 0.4808, 0, 0.772]], "relaxed_in": "r²SCAN", "starting_structure": "a calculated one from the Alexandria database"}, "ground_state": {"method": "r²SCAN", "program": "our DFT code", "energy_above_hull_meV_per_atom": 32, "magnetic_order": "none"}, "notes_on_the_results": {"notes": ["Within 1.5 eV of the Fermi level the density of states, per eV and atom and averaged over about 0.1 eV, is highest (0.76) at the upper end of that range. Within 1.5 eV of the Fermi level it is lowest (0.26) at −0.80 eV.", "The rest of the states lies in shells that aren't named, such as most elements' outer s, or in no orbital, as between the atoms. At the Fermi level it is so large that the named shells are a poor description. Most metals' empty p shells aren't projected on, so their neighbours' counts and shares take in part of that weight."]}, "run_times": {"this_property": ["Our DFT code, r²SCAN single point with density of states, 2 runs (14 atoms, 9×9×9 k-mesh, 17×17×17 k-mesh for the density of states): 4.8 to 5.7 min each on 16 vCPUs.", "Of these, the runs added for the analysis of the shells (methods run: r²SCAN) used 92 vCPU-minutes.", "Of these, the runs added for the analysis of the Fermi level (methods run: r²SCAN) used 78 vCPU-minutes.", "A calculation may also rest on runs that weren't added for it."]}}